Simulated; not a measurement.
{"formula": "RbKAuI", "space_group": "R3m", "property": "effective masses", "method": {"name": "r²SCAN+rVV10 without spin–orbit coupling or phonons, as the bare bands' conductivity masses, averaged over each edge's carriers at 300 K", "program": "The DFT code and BoltzTraP2 26.3.1", "known_error": "We have no test on bands as narrow as its holes', whose masses depend strongly on the functional, and whose real carriers often hop as small polarons, while in our tests the electrons' masses of 12 semiconductors were 8% off HSE06's."}, "notes": ["A carrier's mass is the harmonic mean over directions.", "The distance to the next band is the least at one k-point, among the states within 0.1 eV of the edge.", "Spin–orbit coupling on its heavy atoms can change the masses markedly.", "Values are capped at 50 mₑ. A heavier mass is only rough, and the interpolation's noise can make it far too light.", "Coordinates of k are in the reciprocal axes of the conventional cell.", "The remaining notes are on the crystal's structure and ground state.", "In our tests on compounds of Rh, Ir, Pd, Pt or Au with oxygen or a halogen, the gap in r²SCAN+rVV10 was typically 30 to 50% narrower than HSE06's, which may itself be too wide."], "values": {"electron_mass_mₑ": 0.57, "electron_masses_by_direction_mₑ": {"in the ab plane": 0.45, "along c": 1.2}, "electron_density_of_states_mass_mₑ": 1.5, "effective_density_of_conduction_states_at_300_K_per_cm3": 4.4e+19, "conduction_bottom_at": "zone-boundary point k = (0, 0.5, 1)", "distance_to_the_next_conduction_band_eV": 1.56, "hole_mass_mₑ": 3.2, "hole_masses_by_direction_mₑ": {"in the ab plane": 2.1, "along c": "over 50"}, "hole_density_of_states_mass_mₑ": 8.8, "effective_density_of_valence_states_at_300_K_per_cm3": 6.6e+20, "valence_top_at": "near k = (0.33, 0.33, 0.5)", "distance_to_the_next_valence_band_eV": 0.62}, "structure": {"cell": {"a": 4.764, "c": 25.508}, "sites": [["Rb", "3a", 0, 0, 0], ["K", "3a", 0, 0, 0.1599], ["Au", "3a", 0, 0, 0.7502], ["I", "3a", 0, 0, 0.5755]], "relaxed_in": "r²SCAN+rVV10", "starting_structure": "a calculated one from the Alexandria database"}, "ground_state": {"method": "r²SCAN+rVV10", "program": "dft", "energy_above_hull_meV_per_atom": 98, "magnetic_order": "none"}, "notes_on_the_results": {"notes": ["Holes, whose edge lies at a point near k = (0.33, 0.33, 0.5): 2.14 mₑ in the ab plane and 69 along c, with a harmonic mean of 3.15. Their density-of-states mass, with all bands and valleys, is 8.80 mₑ. At the edge's own wavevector, the next band lies 0.88 eV lower. Among the states within 0.1 eV of the edge, that vertical distance falls to about 0.62 eV."]}, "run_times": {"this_property": ["r²SCAN+rVV10 single point with band energies, 4 runs (4 atoms, 64 k-points): from 8 s (bands at 1 k-point) to 34 s (bands at 226 k-points) on 4 vCPUs (Intel Xeon), summing to 65 s.", "r²SCAN+rVV10 single point with band energies, 3 runs (4 atoms, 64 k-points): from 14 s (bands at 259 k-points) to 28 s (bands at 320 k-points) on 16 vCPUs (Intel Xeon), summing to 57 s.", "BoltzTraP2, band interpolation and Boltzmann transport (4 atoms, 4 bands, 559 irreducible k-points): 22 s on 4 vCPUs (AMD EPYC).", "Together these used 21 vCPU-minutes."]}}